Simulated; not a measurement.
{"material": "amorphous Al₀.₅Si₀.₅O₁.₂₇N₀.₃₂ on monolayer MoSe₂", "family": "amorphous insulators on monolayer channels", "design": {"channel": "MoSe2", "host": "Si", "guest": "Al", "share": 0.5, "nitrogen": 0.2}, "what": "one periodic stack of amorphous Al₀.₅Si₀.₅O₁.₂₇N₀.₃₂ and monolayer MoSe₂, with two interfaces", "formula": "Al28Mo12H8N18O75Se24Si28", "method": "A stack is periodic, with one perfect trigonal prismatic sheet of 12 formula units between the two faces of a film of the insulator. The film was melted and quenched alone by the learned potential PET-MAD, with every mass set to 25 u, and four hydrogens on each face, which extra anions balance (two H₂O in an oxide). Restraints kept it within 21 Å, the anions apart, and each hydrogen on an anion near its face. That potential, with D3's dispersion, laid the sheet on the film and set the stack's height. Then r²SCAN+rVV10 relaxed its atoms for up to about eight steps at Γ, and r²SCAN at one other k-point lined up the sheet and the film's middle by the potentials at their atoms. The insulator's edges are medians over 6 cells of the glass alone, which PET-MAD quenched and r²SCAN relaxed. They are from PBE0 with 1/ε∞ of exact exchange, in one snapshot of PET-MAD's zero-point and 300 K vibrations. The sheet is cut from the 2H crystal, as r²SCAN+rVV10 relaxes that. Its edges are the free sheet's in HSE06, each moved as spin–orbit coupling moves r²SCAN's. The code is our DFT code, but for the crystal, the spin–orbit shifts and the glass's ε∞, which are VASP's.", "check_against_measurements": {"summary": "This method failed its check, against 20 barriers for holes by photoemission on MoS₂ and WS₂ of one or more layers. A change of insulator was 1.31 eV off (root mean square), where 0.5 was allowed and predicting no change gives 1.28. The values were 1.0 eV off, and the worst, one each of TiO₂ and ZnO, 2.5 eV. Three changes of channel on silica were 0.95 eV off, against 0.57. Six conduction edges by internal photoemission were from 0.4 eV too low to 1.4 eV too high. These figures are from before hydrogen was tethered to the anions in the melt. The channel's gap, which the barrier for electrons subtracts, is unchecked, as are the density, the permittivity and the bonds.", "properties": {}}, "caveats": ["The barriers rest on the dipoles of the film's faces, which the potential and the assumed amount of hydrogen set, and the standard errors leave that out. The potential feels no long-range field, and nothing keeps a film unpolarised. So a stack's barriers are for the film's middle, between faces whose own can differ by 2 eV. An insulator that is grown on a sheet may meet it quite differently, and its screening of the sheet's gap isn't included.", "A stack has a gap if r²SCAN gives it over 0.3 eV at its one k-point. The others are averaged in, and the mean is unsound if they are the majority.", "By our own rule, a cell is partly crystallised if its cations' strongest Bragg peak is over half a perfect crystal's. Glassy ones have 0.15 to 0.4 of it, and some lie between.", "The hybrid's gaps of these glasses can miss those of real films by about 2 eV either way. Silica's is 9.9 eV against a measured 8.9 (Afanas'ev and Stesmans, 2000).", "The quick quench leaves defects in some films, such as molecules of water, or silicon with under four anions."], "this_stack": {"electron_barrier_ev": 2.045, "hole_barrier_ev": 3.045, "r2scan_gap_at_one_k_point_ev": 1.506}, "mean_of_all_stacks": {"electron_barrier_ev": 1.979, "hole_barrier_ev": 3.114, "percent_with_a_gap": 93.75}, "partly_crystallised": false, "strongest_bragg_peak_of_the_cations": 0.246, "closest_pair_across_without_hydrogen": {"atoms": "Se–O", "angstrom": 2.99}, "hydrogens_on_no_anion": 0, "oxygens_with_two_or_more_hydrogens": 0, "silicons_with_under_four_anions": 0, "quench_ps": 14.1, "structure_from_learned_potential": {"lattice_angstrom": [[11.46, 0.0, 0.0], [-5.73, 9.924, 0.0], [0.0, 0.0, 26.951]], "sites_fractional": [["Mo", 0.1729, 0.6772, 0.0605], ["Se", 0.8399, 0.3455, 0.0005], ["Se", 0.8398, 0.3442, 0.1223], ["Mo", 0.3394, 0.0107, 0.0606], ["Se", 0.0065, 0.6769, 0.9988], ["Se", 0.0072, 0.6784, 0.122], ["Mo", 0.1739, 0.1768, 0.0607], ["Se", 0.8398, 0.8432, 0.9985], ["Se", 0.839, 0.8417, 0.1206], ["Mo", 0.3392, 0.5102, 0.0607], ["Se", 0.0076, 0.1773, 0.9995], ["Se", 0.0071, 0.1786, 0.1207], ["Mo", 0.5058, 0.8434, 0.0601], ["Se", 0.1731, 0.5108, 0.999], ["Se", 0.1731, 0.511, 0.1223], ["Mo", 0.5063, 0.3437, 0.0606], ["Se", 0.174, 0.0109, 0.9989], ["Se", 0.1724, 0.0103, 0.1222], ["Mo", 0.6723, 0.6768, 0.06], ["Se", 0.3401, 0.3438, 0.9993], ["Se", 0.3393, 0.3436, 0.1222], ["Mo", 0.8402, 0.01, 0.06], ["Se", 0.5054, 0.6765, 0.9989], ["Se", 0.5062, 0.6774, 0.1215], ["Mo", 0.6728, 0.1774, 0.0606], ["Se", 0.3392, 0.8441, 0.9991], ["Se", 0.3394, 0.8437, 0.1216], ["Mo", 0.8403, 0.5119, 0.0609], ["Se", 0.5069, 0.1776, 0.9991], ["Se", 0.5061, 0.1773, 0.122], ["Mo", 0.0074, 0.8443, 0.0601], ["Se", 0.6735, 0.5101, 0.9991], ["Se", 0.6726, 0.5113, 0.1219], ["Mo", 0.0074, 0.3451, 0.0607], ["Se", 0.6731, 0.0112, 0.9988], ["Se", 0.6738, 0.0101, 0.121], ["N", 0.7975, 0.4345, 0.7947], ["O", 0.9406, 0.0679, 0.4277], ["Si", 0.7603, 0.766, 0.6408], ["Al", 0.8084, 0.5309, 0.3738], ["O", 0.4455, 0.9964, 0.7007], ["N", 0.0474, 0.32, 0.2631], ["Al", 0.6902, 0.802, 0.443], ["Al", 0.0963, 0.4329, 0.8238], ["Al", 0.8337, 0.3611, 0.8634], ["Al", 0.4909, 0.5205, 0.6323], ["Si", 0.7598, 0.2852, 0.7723], ["O", 0.2511, 0.7471, 0.588], ["N", 0.3297, 0.5275, 0.3978], ["Al", 0.9346, 0.995, 0.4837], ["O", 0.439, 0.7942, 0.3911], ["N", 0.6167, 0.6554, 0.6734], ["N", 0.916, 0.8603, 0.6743], ["N", 0.076, 0.8796, 0.2854], ["O", 0.1511, 0.3845, 0.4701], ["O", 0.0976, 0.2146, 0.571], ["O", 0.9164, 0.7104, 0.824], ["Al", 0.0758, 0.7206, 0.3115], ["O", 0.8856, 0.2408, 0.899], ["Si", 0.7077, 0.2121, 0.3554], ["O", 0.9897, 0.5365, 0.6074], ["O", 0.5207, 0.9953, 0.229], ["O", 0.9924, 0.6511, 0.3677], ["Si", 0.3283, 0.1774, 0.3998], ["Si", 0.3909, 0.6707, 0.4324], ["Al", 0.4655, 0.0915, 0.539], ["O", 0.2545, 0.0872, 0.3493], ["O", 0.0225, 0.2465, 0.8147], ["Si", 0.1494, 0.6015, 0.6186], ["N", 0.0735, 0.3043, 0.3761], ["O", 0.1945, 0.9057, 0.653], ["O", 0.3013, 0.1851, 0.5792], ["O", 0.7861, 0.6775, 0.599], ["Si", 0.2048, 0.3673, 0.416], ["O", 0.1086, 0.8151, 0.4583], ["N", 0.4915, 0.0618, 0.6018], ["O", 0.0548, 0.6536, 0.7621], ["O", 0.3264, 0.7677, 0.744], ["Al", 0.3134, 0.4672, 0.7751], ["O", 0.8319, 0.0614, 0.5291], ["O", 0.5841, 0.1074, 0.3947], ["O", 0.7222, 0.8708, 0.6145], ["O", 0.6869, 0.8119, 0.3783], ["Al", 0.1189, 0.5007, 0.2747], ["N", 0.7898, 0.1218, 0.3614], ["O", 0.0563, 0.9703, 0.5933], ["Si", 0.7034, 0.5389, 0.5692], ["Si", 0.1744, 0.6407, 0.7371], ["O", 0.8932, 0.265, 0.4457], ["Si", 0.9421, 0.1514, 0.2537], ["Al", 0.0729, 0.1726, 0.7684], ["O", 0.777, 0.0888, 0.2529], ["O", 0.7782, 0.3715, 0.3624], ["Si", 0.8987, 0.9313, 0.7263], ["O", 0.3064, 0.9426, 0.5207], ["Al", 0.9331, 0.2024, 0.5667], ["O", 0.5219, 0.627, 0.3185], ["O", 0.0017, 0.0991, 0.3046], ["O", 0.6184, 0.2515, 0.6721], ["O", 0.4933, 0.6333, 0.5798], ["Si", 0.1458, 0.1015, 0.5596], ["Si", 0.9418, 0.5823, 0.808], ["O", 0.6546, 0.9355, 0.4481], ["O", 0.1403, 0.102, 0.6759], ["N", 0.8578, 0.9646, 0.8554], ["O", 0.8532, 0.2768, 0.7255], ["Al", 0.6603, 0.0031, 0.5059], ["O", 0.5992, 0.1828, 0.7631], ["Si", 0.7476, 0.4936, 0.4831], ["O", 0.3373, 0.0639, 0.2594], ["Si", 0.6814, 0.7109, 0.3329], ["Al", 0.9442, 0.9357, 0.2763], ["Al", 0.5508, 0.8032, 0.6022], ["O", 0.7225, 0.6034, 0.351], ["O", 0.9768, 0.2465, 0.6397], ["Si", 0.5111, 0.1615, 0.7147], ["Al", 0.1638, 0.3394, 0.6217], ["Al", 0.2863, 0.2464, 0.6975], ["O", 0.5223, 0.6712, 0.464], ["O", 0.1776, 0.5128, 0.7642], ["O", 0.4784, 0.2392, 0.5153], ["N", 0.2838, 0.6113, 0.3049], ["O", 0.521, 0.8706, 0.5454], ["Si", 0.9232, 0.1847, 0.4005], ["Si", 0.6414, 0.1698, 0.6282], ["O", 0.5789, 0.0962, 0.4944], ["O", 0.7807, 0.2066, 0.8209], ["N", 0.1121, 0.0365, 0.5023], ["Al", 0.4989, 0.5719, 0.5184], ["Si", 0.862, 0.1775, 0.6849], ["O", 0.4868, 0.2679, 0.4009], ["O", 0.2607, 0.8514, 0.3241], ["Si", 0.46, 0.8601, 0.7114], ["O", 0.3767, 0.4041, 0.5227], ["N", 0.2302, 0.3017, 0.749], ["Al", 0.629, 0.9619, 0.3831], ["Si", 0.8853, 0.422, 0.5687], ["O", 0.7207, 0.0962, 0.6548], ["O", 0.1603, 0.6283, 0.6776], ["Si", 0.4293, 0.3173, 0.5524], ["Al", 0.0173, 0.6598, 0.4339], ["Al", 0.34, 0.8008, 0.529], ["O", 0.3164, 0.6996, 0.478], ["O", 0.3103, 0.0592, 0.4399], ["Al", 0.3788, 0.7863, 0.3275], ["N", 0.8111, 0.4995, 0.5407], ["O", 0.4433, 0.8198, 0.6508], ["Al", 0.8735, 0.1329, 0.8486], ["O", 0.5877, 0.8614, 0.7331], ["O", 0.7619, 0.2803, 0.5932], ["Si", 0.6309, 0.0486, 0.2746], ["Si", 0.3626, 0.5331, 0.3325], ["O", 0.6513, 0.5563, 0.5097], ["O", 0.8384, 0.5966, 0.4392], ["O", 0.815, 0.8273, 0.4824], ["Al", 0.8901, 0.8483, 0.8172], ["O", 0.0119, 0.9899, 0.7721], ["Si", 0.0841, 0.9543, 0.6509], ["O", 0.0331, 0.5329, 0.4595], ["Al", 0.6032, 0.7135, 0.7357], ["O", 0.3221, 0.3777, 0.6498], ["O", 0.2609, 0.4575, 0.8415], ["Al", 0.5571, 0.1991, 0.4438], ["O", 0.7143, 0.3566, 0.9038], ["O", 0.7781, 0.8121, 0.7605], ["N", 0.9592, 0.0336, 0.2192], ["O", 0.9044, 0.082, 0.7199], ["O", 0.6944, 0.3535, 0.4586], ["O", 0.2005, 0.4985, 0.6057], ["O", 0.5519, 0.9219, 0.3153], ["O", 0.2571, 0.2586, 0.4191], ["O", 0.397, 0.1975, 0.716], ["O", 0.7846, 0.8069, 0.2909], ["O", 0.0456, 0.5987, 0.2693], ["N", 0.5524, 0.4251, 0.5942], ["O", 0.2987, 0.3774, 0.3162], ["N", 0.0059, 0.5084, 0.85], ["O", 0.4757, 0.589, 0.769], ["N", 0.9654, 0.358, 0.5373], ["Al", 0.1233, 0.2734, 0.3167], ["O", 0.6357, 0.1778, 0.3003], ["Si", 0.1988, 0.9612, 0.4802], ["Si", 0.246, 0.9862, 0.3062], ["Al", 0.3484, 0.9176, 0.6344], ["Si", 0.0114, 0.3896, 0.4768], ["H", 0.0923, 0.8694, 0.2484], ["H", 0.4033, 0.0439, 0.2448], ["H", 0.8948, 0.9907, 0.1905], ["H", 0.5556, 0.0037, 0.1958], ["H", 0.6588, 0.3883, 0.8894], ["H", 0.8121, 0.9247, 0.8886], ["H", 0.9368, 0.2575, 0.9291], ["H", 0.3201, 0.5337, 0.8617]]}, "structure_after_r2scan": {"lattice_angstrom": [[11.46, 0.0, 0.0], [-5.73, 9.924, 0.0], [0.0, 0.0, 26.951]], "sites_fractional": [["Mo", 0.1783, 0.6863, 0.059], ["Se", 0.8457, 0.3556, 0.9988], ["Se", 0.8452, 0.3541, 0.1214], ["Mo", 0.3454, 0.0201, 0.0592], ["Se", 0.0118, 0.6863, 0.9971], ["Se", 0.0127, 0.6876, 0.1209], ["Mo", 0.1799, 0.1867, 0.0595], ["Se", 0.8451, 0.8526, 0.9971], ["Se", 0.8439, 0.8499, 0.1192], ["Mo", 0.3449, 0.5197, 0.0592], ["Se", 0.0137, 0.1869, 0.9983], ["Se", 0.0129, 0.1883, 0.1203], ["Mo", 0.5116, 0.8527, 0.0587], ["Se", 0.1785, 0.5199, 0.9973], ["Se", 0.1789, 0.5206, 0.1212], ["Mo", 0.5124, 0.3532, 0.0591], ["Se", 0.1797, 0.0206, 0.9973], ["Se", 0.1786, 0.0195, 0.1212], ["Mo", 0.6769, 0.6849, 0.0584], ["Se", 0.3458, 0.3532, 0.9976], ["Se", 0.3459, 0.3535, 0.1211], ["Mo", 0.8456, 0.0197, 0.0589], ["Se", 0.5105, 0.6857, 0.997], ["Se", 0.5117, 0.6864, 0.1206], ["Mo", 0.6787, 0.1872, 0.0592], ["Se", 0.3449, 0.8534, 0.9973], ["Se", 0.3447, 0.8526, 0.1205], ["Mo", 0.8452, 0.5213, 0.0595], ["Se", 0.5123, 0.1865, 0.9974], ["Se", 0.5119, 0.1867, 0.121], ["Mo", 0.0131, 0.8534, 0.0587], ["Se", 0.6786, 0.5192, 0.9971], ["Se", 0.6779, 0.5202, 0.1209], ["Mo", 0.0124, 0.3546, 0.0595], ["Se", 0.6788, 0.0205, 0.9973], ["Se", 0.6788, 0.0196, 0.1202], ["N", 0.7975, 0.4349, 0.7935], ["O", 0.9391, 0.0658, 0.428], ["Si", 0.7583, 0.7624, 0.6414], ["Al", 0.807, 0.528, 0.3745], ["O", 0.4458, 0.9949, 0.7009], ["N", 0.0464, 0.318, 0.2632], ["Al", 0.6881, 0.7999, 0.4435], ["Al", 0.0936, 0.4307, 0.8241], ["Al", 0.8333, 0.3586, 0.8642], ["Al", 0.4893, 0.5178, 0.6331], ["Si", 0.7592, 0.2848, 0.7725], ["O", 0.2485, 0.7438, 0.588], ["N", 0.3295, 0.5253, 0.398], ["Al", 0.9339, 0.9927, 0.4838], ["O", 0.4378, 0.7921, 0.3913], ["N", 0.6158, 0.6518, 0.6741], ["N", 0.9146, 0.8582, 0.6746], ["N", 0.0752, 0.8775, 0.2854], ["O", 0.1511, 0.3833, 0.4704], ["O", 0.0952, 0.2119, 0.5716], ["O", 0.915, 0.7091, 0.8242], ["Al", 0.0743, 0.7174, 0.3114], ["O", 0.8849, 0.2398, 0.8991], ["Si", 0.7058, 0.2096, 0.3558], ["O", 0.9875, 0.5336, 0.6081], ["O", 0.5204, 0.994, 0.2292], ["O", 0.991, 0.6484, 0.3678], ["Si", 0.327, 0.1756, 0.3997], ["Si", 0.3894, 0.6683, 0.4326], ["Al", 0.4642, 0.0896, 0.5391], ["O", 0.251, 0.0808, 0.3505], ["O", 0.0205, 0.2444, 0.8149], ["Si", 0.1476, 0.5992, 0.6191], ["N", 0.0722, 0.3032, 0.3766], ["O", 0.1935, 0.9031, 0.6532], ["O", 0.2997, 0.1821, 0.5797], ["O", 0.7853, 0.6747, 0.5994], ["Si", 0.2041, 0.3656, 0.4161], ["O", 0.1095, 0.8165, 0.4566], ["N", 0.4912, 0.0593, 0.6019], ["O", 0.0561, 0.6545, 0.7629], ["O", 0.3262, 0.7662, 0.7441], ["Al", 0.3118, 0.4651, 0.7758], ["O", 0.8289, 0.0593, 0.5294], ["O", 0.5815, 0.1049, 0.395], ["O", 0.7198, 0.8667, 0.6148], ["O", 0.6844, 0.8081, 0.3789], ["Al", 0.1174, 0.4981, 0.2745], ["N", 0.7878, 0.1196, 0.362], ["O", 0.0555, 0.9688, 0.5937], ["Si", 0.7018, 0.536, 0.5698], ["Si", 0.174, 0.6395, 0.7375], ["O", 0.8927, 0.2636, 0.4461], ["Si", 0.941, 0.1494, 0.2542], ["Al", 0.0727, 0.1702, 0.7695], ["O", 0.7763, 0.0883, 0.253], ["O", 0.7782, 0.3694, 0.3625], ["Si", 0.8977, 0.9295, 0.7266], ["O", 0.3045, 0.9401, 0.5211], ["Al", 0.9302, 0.2003, 0.5669], ["O", 0.521, 0.6251, 0.3184], ["O", 0.0008, 0.0974, 0.3053], ["O", 0.6195, 0.2495, 0.672], ["O", 0.4917, 0.6307, 0.5805], ["Si", 0.1445, 0.0998, 0.56], ["Si", 0.9409, 0.5815, 0.8082], ["O", 0.6525, 0.9334, 0.4484], ["O", 0.139, 0.0993, 0.6768], ["N", 0.8565, 0.9635, 0.8552], ["O", 0.8523, 0.2746, 0.7259], ["Al", 0.6581, 0.0013, 0.506], ["O", 0.5985, 0.1818, 0.7633], ["Si", 0.7459, 0.491, 0.4835], ["O", 0.3383, 0.0626, 0.2608], ["Si", 0.68, 0.708, 0.3335], ["Al", 0.9432, 0.9341, 0.2771], ["Al", 0.5489, 0.8007, 0.6022], ["O", 0.7198, 0.5998, 0.3521], ["O", 0.9756, 0.2443, 0.6406], ["Si", 0.5114, 0.1601, 0.7145], ["Al", 0.1621, 0.3369, 0.6221], ["Al", 0.2849, 0.244, 0.6981], ["O", 0.5203, 0.6691, 0.4647], ["O", 0.1758, 0.5106, 0.7643], ["O", 0.4766, 0.2373, 0.5159], ["N", 0.2825, 0.6091, 0.3051], ["O", 0.5187, 0.8674, 0.5452], ["Si", 0.9219, 0.1829, 0.4008], ["Si", 0.6408, 0.1656, 0.6285], ["O", 0.5772, 0.0946, 0.4944], ["O", 0.7792, 0.206, 0.8212], ["N", 0.1113, 0.0348, 0.5026], ["Al", 0.4969, 0.5697, 0.519], ["Si", 0.8605, 0.1749, 0.6855], ["O", 0.4852, 0.2667, 0.3995], ["O", 0.2591, 0.848, 0.3244], ["Si", 0.4595, 0.8582, 0.7113], ["O", 0.3752, 0.402, 0.5234], ["N", 0.2302, 0.2992, 0.7501], ["Al", 0.6267, 0.9598, 0.3835], ["Si", 0.8848, 0.419, 0.569], ["O", 0.7183, 0.0915, 0.656], ["O", 0.1588, 0.6274, 0.678], ["Si", 0.4276, 0.315, 0.5532], ["Al", 0.0172, 0.6588, 0.4339], ["Al", 0.3376, 0.7974, 0.529], ["O", 0.314, 0.6971, 0.4779], ["O", 0.3139, 0.0615, 0.4413], ["Al", 0.3779, 0.784, 0.3275], ["N", 0.8076, 0.494, 0.5412], ["O", 0.4414, 0.8172, 0.6508], ["Al", 0.8712, 0.1313, 0.8488], ["O", 0.588, 0.8601, 0.7327], ["O", 0.7639, 0.2744, 0.5936], ["Si", 0.6301, 0.0464, 0.2748], ["Si", 0.3615, 0.5311, 0.3325], ["O", 0.6501, 0.5542, 0.5103], ["O", 0.8382, 0.595, 0.4399], ["O", 0.8129, 0.8255, 0.4829], ["Al", 0.8888, 0.8469, 0.8173], ["O", 0.0114, 0.9877, 0.7723], ["Si", 0.083, 0.9522, 0.6514], ["O", 0.0323, 0.5323, 0.4603], ["Al", 0.6019, 0.7111, 0.7362], ["O", 0.3204, 0.3748, 0.6502], ["O", 0.2575, 0.4546, 0.8421], ["Al", 0.5522, 0.1962, 0.4435], ["O", 0.712, 0.354, 0.9034], ["O", 0.7767, 0.8107, 0.7607], ["N", 0.9573, 0.0312, 0.22], ["O", 0.9028, 0.0795, 0.7202], ["O", 0.6891, 0.3518, 0.458], ["O", 0.1992, 0.4964, 0.6069], ["O", 0.5509, 0.9196, 0.3156], ["O", 0.2551, 0.2556, 0.4193], ["O", 0.3975, 0.1963, 0.715], ["O", 0.7841, 0.8045, 0.292], ["O", 0.0449, 0.5968, 0.2688], ["N", 0.5509, 0.423, 0.5947], ["O", 0.2973, 0.375, 0.3166], ["N", 0.0039, 0.5067, 0.8502], ["O", 0.4727, 0.589, 0.7696], ["N", 0.9666, 0.3574, 0.5376], ["Al", 0.1217, 0.2722, 0.3168], ["O", 0.6339, 0.175, 0.3007], ["Si", 0.1988, 0.9605, 0.4805], ["Si", 0.2442, 0.9826, 0.3065], ["Al", 0.3471, 0.9156, 0.6346], ["Si", 0.0114, 0.3885, 0.4771], ["H", 0.0899, 0.8666, 0.2484], ["H", 0.4028, 0.0424, 0.2449], ["H", 0.8935, 0.9895, 0.1912], ["H", 0.5563, 0.0025, 0.1961], ["H", 0.6536, 0.3816, 0.8885], ["H", 0.8133, 0.9245, 0.8888], ["H", 0.9374, 0.257, 0.9289], ["H", 0.317, 0.5263, 0.8638]]}, "definitions": "The barrier for holes is the channel's valence edge less the insulator's, and that for electrons is the insulator's conduction edge less the channel's. By our own rule, the glass's valence edge passes over one filled level for every 20 anions, which in oxides usually puts it 0.2 to 0.7 eV under the highest, and with nitrogen can put it further. Its conduction edge passes over up to as many empty levels that are spread over fewer than ten atoms.", "run_times": ["r²SCAN and HSE06 on the channel in our DFT code, 2 runs (3 to 12 atoms): 10 to 58 s each on 16 vCPUs (AMD EPYC).", "melt, quench and vibrations of the glass with PET-MAD, 6 runs (124 atoms): 2,225 to 3,241 s each on 4 vCPUs (AMD EPYC).", "r²SCAN relaxation of the glass in our DFT code, 6 runs (124 atoms): 115 to 308 s each on 16 vCPUs (AMD EPYC, Intel Xeon).", "levels of the glass in our DFT code, once with HSE06 and twice with dielectric-dependent PBE0, 6 runs (124 atoms): 202 to 381 s each on 16 vCPUs (AMD EPYC, Intel Xeon).", "melt and quench of the film with PET-MAD, 16 runs (157 atoms): 2,456 to 3,215 s each on 4 vCPUs (AMD EPYC).", "relaxation of the sheet on the film with PET-MAD and D3, 16 runs (193 atoms): 375 to 791 s each on 4 vCPUs (AMD EPYC).", "r²SCAN+rVV10 relaxation of the stack in our DFT code, 16 runs (193 atoms): 83 to 189 s each on 16 vCPUs (AMD EPYC, Intel Xeon)."]}